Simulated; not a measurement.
{"formula": "C10H10Br2N2O3", "space_group": "P-1", "property": "Bader charges", "method": {"name": "r²SCAN+rVV10, with Bader's analysis of the density", "program": "our DFT code", "known_error": "In our tests on over 100 crystals, our DFT code's and VASP's mean charges of an element differed by 0.01 e in the median, and by about 0.3 e at most, in perchlorates, where our DFT code's match a calculation with all the electrons."}, "notes": ["Sites are numbered by element in the order of the structure's list, and are given only where an element's atoms differ by 0.05 e or more.", "A Bader charge is not an oxidation state: in a salt it's usually smaller, and in an alloy it also counts how the atoms share the space.", "Our own script averages the atoms' charges, and gives any maximum of the density on a bond between two like atoms of a non-metal or metalloid to those atoms.", "The remaining notes are on the crystal's structure and ground state.", "In a crystal of molecules, the gap in r²SCAN+rVV10 was typically 35 to 45% narrower than by G₀W₀ in our tests."], "caution": "The crystal's structure or ground state is in some doubt; see the notes after the results.", "structure": {"cell": {"a": 8.131, "b": 9.21, "c": 9.778, "alpha": 62.08, "beta": 82.56, "gamma": 64.19}, "sites": [["C", "2i", 0.0542, 0.1886, 0.2675], ["C", "2i", 0.1657, 0.7784, 0.8907], ["C", "2i", 0.1788, 0.6119, 0.4232], ["C", "2i", 0.2019, 0.8045, 0.0225], ["C", "2i", 0.2846, 0.4848, 0.2393], ["C", "2i", 0.3185, 0.6801, 0.3734], ["C", "2i", 0.3528, 0.6302, 0.1421], ["C", "2i", 0.3809, 0.758, 0.4336], ["C", "2i", 0.4657, 0.2561, 0.7732], ["C", "2i", 0.4831, 0.2011, 0.6599], ["H", "2i", -0.0228, 0.3302, 0.2423], ["H", "2i", -0.0153, 0.8946, 0.6233], ["H", "2i", 0.0647, 0.4756, 0.3867], ["H", "2i", 0.0772, 0.8457, 0.0784], ["H", "2i", 0.2016, 0.146, 0.2738], ["H", "2i", 0.2162, 0.4691, 0.1614], ["H", "2i", 0.2476, 0.9133, -0.0271], ["H", "2i", 0.3345, 0.7781, 0.5345], ["H", "2i", 0.4019, 0.3544, 0.3035], ["H", "2i", 0.47, 0.576, 0.0845], ["O", "2i", -0.0132, 0.8379, 0.8565], ["O", "2i", 0.0867, 0.6286, 0.5309], ["O", "2i", 0.2849, 0.7112, 0.822], ["N", "2i", 0.1542, 0.5355, 0.3436], ["N", "2i", 0.4141, 0.6704, 0.2485], ["Br", "2i", 0.3059, 0.242, 0.9278], ["Br", "2i", 0.3502, 0.0878, 0.6423]], "relaxed_in": "r²SCAN+rVV10", "starting_structure": "a measured one from the Crystallography Open Database"}, "values": {"mean_charges_e": {"C": 0.51, "H": 0.12, "O": -1.21, "N": -1.31, "Br": -0.01}, "charges_of_unlike_sites_e": {"C1": 0.41, "C2": 1.63, "C3": 1.54, "C4": -0.01, "C5": 0.38, "C6": 0.37, "C7": 0.39, "C8": 0.02, "C9": 0.43, "C10": -0.05, "H1": 0.09, "H2": 0.06, "H3": 0.52, "H4": 0.06, "H5": 0.06, "H6": 0.03, "H7": 0.08, "H8": 0.12, "H9": 0.06, "H10": 0.1, "O1": -1.15, "O2": -1.25, "O3": -1.24}, "mean_basin_volumes_Å3": {"C": 8.0, "H": 6.0, "O": 16.8, "N": 12.2, "Br": 35.7}}, "ground_state": {"method": "r²SCAN+rVV10", "program": "our DFT code", "energy_above_hull_meV_per_atom": 294, "magnetic_order": "none"}, "notes_on_the_results": {"notes": ["The remaining notes are on the crystal's structure and ground state.", "The crystal's relaxation moved far from the starting structure.", "Its volume ends 8% smaller than in the measured structure from which it began. The calculation leaves out thermal and zero-point expansion."]}, "run_times": {"this_property": ["Our DFT code, r²SCAN+rVV10 single point with Bader charges (54 atoms, 80 k-points): 54 s on 16 vCPUs (Intel Xeon)."]}}